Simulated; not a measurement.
{"formula": "Tl2HfSe3", "space_group": "P2_1/m", "property": "band gap", "method": {"name": "HSE06, without phonons or spin–orbit coupling, but for the values that name the coupling", "program": "dft", "known_error": "In our tests on 56 compounds of Tl, Pb or Bi, HSE06 without spin–orbit coupling missed the measured gap by 0.5 eV on average, and was usually too wide."}, "notes": ["The change that spin–orbit coupling makes to the gap is from HSE06 made self-consistent with it.", "In our tests on 16 gaps under 4 eV, HSE06 with the coupling was 0.2 eV narrower than measured on average, and it can be 1 eV narrower in an ionic crystal.", "Coordinates of k are in the reciprocal axes of the conventional cell."], "structure": {"cell": {"a": 8.146, "b": 3.882, "c": 10.623, "beta": 97.39}, "sites": [["Tl", "2e", 0.0639, 0.25, 0.1587], ["Tl", "2e", 0.7504, 0.25, 0.5038], ["Hf", "2e", 0.4101, 0.25, 0.8345], ["Se", "2e", 0.1307, 0.25, 0.69], ["Se", "2e", 0.4526, 0.25, 0.2891], ["Se", "2e", 0.6913, 0.25, 0.0139]], "relaxed_in": "r²SCAN+rVV10", "starting_structure": "a measured one from the Crystallography Open Database"}, "values": {"band_gap_eV": 1.03, "gap_type": "indirect", "valence_top_at": "zone-boundary point k = (0.5, 0, −0.5)", "conduction_bottom_at": "zone-boundary point k = (0.5, 0.5, −0.5)", "least_direct_gap_eV": 1.09, "least_direct_gap_at": "zone-boundary point k = (0.5, 0, −0.5)", "band_gap_with_spin_orbit_eV": 0.82, "least_direct_gap_with_spin_orbit_eV": 1.06}, "ground_state": {"method": "r²SCAN+rVV10", "program": "dft", "energy_above_hull_meV_per_atom": 0, "band_gap_eV": 0.74, "band_gap_with_spin_orbit_eV": 0.61, "magnetic_order": "none"}, "run_times": {"this_property": ["HSE06 single point with band energies, 2 runs (12 atoms): 25 s (12 k-points, bands at 2 k-points) and 57 s (48 k-points, bands at 5 k-points) on 16 vCPUs (AMD EPYC).", "HSE06+SOC single point with band energies (12 atoms, 12 k-points, bands at 2 k-points): 1.8 min on 32 vCPUs (AMD EPYC).", "Together these used 78 vCPU-minutes."]}}